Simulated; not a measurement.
{"formula": "MgAu7", "space_group": "Fm-3m", "property": "plasma frequency and Fermi velocity", "method": {"name": "r²SCAN", "program": "The DFT code and BoltzTraP2 26.3.1", "known_error": "In our tests on 28 metals, its plasma frequencies missed the measured ones by 13% in the median and were mostly too high, most of all in the magnets Fe and FeSn, at 1.7 and 2.6 times the measured."}, "notes": ["BoltzTraP2 interpolated the bands from 145 irreducible k-points. The sums over the Fermi surface are at 300 K, without spin–orbit coupling. The plasma frequency is Drude's, unscreened. All electrons are taken to have one mean free path λ, which isn't calculated. Correlations that make electrons heavier are left out."], "caution": "The crystal's structure or ground state is in some doubt; see the notes after the results.", "structure": {"cell": {"a": 8.235}, "sites": [["Mg", "4a", 0, 0, 0], ["Au", "4b", 0.5, 0.5, 0.5], ["Au", "24d", 0, 0.25, 0.25]], "relaxed_in": "r²SCAN", "starting_structure": "a calculated one from the Alexandria database"}, "values": {"plasma_frequency_eV": 7.94, "rms_fermi_velocity_1e5_m_per_s": 12.2, "resistivity_times_mean_free_path_1e-16_ohm_m2": 9.87}, "ground_state": {"method": "r²SCAN", "program": "dft", "energy_above_hull_meV_per_atom": 31, "magnetic_order": "none"}, "notes_on_the_results": {"notes": ["On their own k-mesh, these sums have 0.28 states per eV and atom at the Fermi level.", "The remaining notes are on the crystal's structure and ground state.", "Another structure of this formula, one built by analogy with a form of MnAu₇, in space group I4/mmm, lies 28 meV per atom below the crystal."]}, "run_times": {"this_property": ["r²SCAN single point with band energies, 3 runs (8 atoms, 7×7×7 k-mesh): from 8 s (bands at 29 k-points) to 16 s (bands at 145 k-points) on 4 vCPUs (AMD EPYC), summing to 36 s.", "r²SCAN single point with band energies, 2 runs (8 atoms, 7×7×7 k-mesh, bands at 320 k-points): 11 s each on 16 vCPUs (AMD EPYC).", "BoltzTraP2, band interpolation and Boltzmann transport, 3 runs (8 atoms, 5 bands): from 10 s (56 irreducible k-points) to 14 s (145 irreducible k-points) on 4 vCPUs (Intel Xeon), summing to 35 s.", "Together these used 11 vCPU-minutes."]}}